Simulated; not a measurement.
{"formula": "ZnAlPS", "space_group": "R3m", "property": "Seebeck coefficient against doping and temperature", "of": {"carriers": "holes"}, "method": {"name": "Boltzmann equation at a constant relaxation time, on r²SCAN's bands with spin–orbit coupling", "program": "The DFT code and BoltzTraP2 26.3.1"}, "notes": ["BoltzTraP2 interpolated the bands from 329 k-points that symmetry leaves distinct, and misses further points near the edges by about 1 meV.", "Each mass is that of one parabolic band with as many holes and the same conductivity or Seebeck coefficient.", "The values without an axis are for grains of all orientations side by side.", "While one sign of carrier conducts, the coefficient depends on how the relaxation time changes with energy, and not on its length. The second set of values has scattering in proportion to the density of states, which in doped crystals missed measurements by more, nearly always falling short, and sometimes had the wrong sign.", "Doping only moves the Fermi level in the static crystal's bands, which is crude at 10²¹ per cm³. Phonon drag and polarons are left out, and whether the crystal can be so doped or so heated isn't calculated.", "The remaining notes are on the crystal's structure and ground state.", "The gap in r²SCAN is typically 20 to 30% too narrow, by our tests."], "caution": "Some of these results are doubtful; see the notes after them.", "structure": {"cell": {"a": 3.847, "c": 18.768}, "sites": [["Zn", "3a", 0, 0, 0], ["Al", "3a", 0, 0, 0.4977], ["P", "3a", 0, 0, 0.1243], ["S", "3a", 0, 0, 0.6207]], "relaxed_in": "r²SCAN", "starting_structure": "a calculated one, made by putting other elements into a structure from the Materials Project or the Crystallography Open Database and relaxing it with the learned potential PET-OMat"}, "values": {"net_doping_per_cm3": [1e+18, 1e+19, 1e+20, 1e+21], "seebeck_coefficient_microvolt_per_K": {"300 K": [534, 340, 165, 48], "600 K": [638, 440, 249, 96], "900 K": [698, 500, 305, 137]}, "seebeck_coefficient_with_scattering_by_density_of_states_microvolt_per_K": {"300 K": [432, 245, 108, 15], "600 K": [558, 362, 181, 47], "900 K": [623, 425, 234, 79]}, "seebeck_coefficient_by_axis_microvolt_per_K": {"a": {"300 K": [534, 340, 165, 47], "600 K": [638, 440, 248, 92], "900 K": [695, 497, 302, 130]}, "c": {"300 K": [529, 335, 159, 56], "600 K": [641, 444, 255, 124], "900 K": [723, 526, 333, 179]}}, "conductivity_over_relaxation_time_1e18_per_ohm_m_s": {"300 K": [0.04, 0.4, 4.0, 35], "600 K": [0.039, 0.39, 3.8, 33], "900 K": [0.036, 0.36, 3.5, 32]}, "conductivity_over_relaxation_time_by_axis_1e18_per_ohm_m_s": {"a": {"300 K": [0.054, 0.54, 5.4, 47], "600 K": [0.052, 0.52, 5.1, 44], "900 K": [0.048, 0.48, 4.7, 41]}, "c": {"300 K": [0.013, 0.13, 1.3, 11], "600 K": [0.012, 0.12, 1.2, 11], "900 K": [0.012, 0.12, 1.2, 12]}}, "fermi_level_below_the_valence_band_top_eV": {"300 K": [-0.08, -0.02, 0.06, 0.23], "600 K": [-0.24, -0.12, 0.01, 0.22], "900 K": [-0.42, -0.24, -0.05, 0.2]}, "conductivity_mass_in_electron_masses": {"300 K": [0.7, 0.7, 0.7, 0.81], "600 K": [0.73, 0.73, 0.74, 0.85], "900 K": [0.79, 0.79, 0.8, 0.89]}, "seebeck_mass_in_electron_masses": {"300 K": [1.4, 1.4, 1.5, 1.6], "600 K": [1.5, 1.5, 1.6, 1.7], "900 K": [1.6, 1.6, 1.6, 1.8]}, "highest_power_factor_over_relaxation_time_1e10_W_per_m_K2_s": {"300 K": 11, "600 K": 32, "900 K": 59}, "doping_at_that_power_factor_per_cm3": {"300 K": 2e+20, "600 K": 5e+20, "900 K": 1e+21}, "seebeck_coefficient_at_that_power_factor_microvolt_per_K": {"300 K": 127, "600 K": 135, "900 K": 137}, "gap_of_these_bands_eV": 2.54}, "ground_state": {"method": "r²SCAN", "program": "dft", "energy_above_hull_meV_per_atom": 0, "magnetic_order": "none"}, "notes_on_the_results": {"notes": ["The bands have a gap of 2.54 eV, against a gap of 2.56 eV without spin–orbit coupling.", "Within 0.3 eV of their top, the valence bands have maxima at Γ (one valley), at Γ (one valley, 0.04 eV lower) and at Γ (one valley, 0.29 eV lower).", "The highest power factor is sought among the dopings of 10¹⁷ to 10²¹ per cm³ that give the coefficient the carriers' own sign, and leave the Fermi level within 0.5 eV of the gap. At 900 K it is still rising at one of those limits."], "on_the_method": {"known_error": "In our only tests with gaps over 1 eV in r²SCAN, on three oxides and TiCoSb, whose gaps reach 2.2 eV, it fell short of all 14 measured coefficients, typically by a third."}}, "run_times": {"this_property": ["r²SCAN+SOC single point with band energies (4 atoms, 108 k-points, bands at 58 k-points): 13 s on 4 vCPUs (AMD EPYC).", "r²SCAN+SOC single point with band energies, 2 runs (4 atoms, 108 k-points): 8 s (bands at 149 k-points) and 11 s (bands at 158 k-points) on 16 vCPUs (AMD EPYC).", "BoltzTraP2, band interpolation and Boltzmann transport (4 atoms, 14 bands, 329 irreducible k-points): 9 s on 4 vCPUs (Intel Xeon).", "BoltzTraP2, band interpolation and search for valleys (4 atoms, 14 bands, 329 irreducible k-points): 7 s on 4 vCPUs (Intel Xeon).", "Together these used 7.0 vCPU-minutes."]}}